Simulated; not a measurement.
{"formula": "CsGeB3O7", "space_group": "Pna2_1", "property": "Pockels effect", "method": {"name": "r²SCAN perturbation theory for χ⁽²⁾, the Raman tensors, the Born charges and the vibrations at Γ, in a clamped cell at 0 K and at low optical frequency", "program": "The DFT code, with our own scripts for combining those by Veithen, Gonze and Ghosez's formula", "known_error": "In our tests on ten bulk crystals with gaps over 1.5 eV in r²SCAN, a main entry was typically 16% from the measured one and 0.6 to 1.3 times it, but three or four times off against films of AlN and GaN, and other entries were rougher."}, "notes": ["r is in Voigt's notation, with x, y and z along a, b and c. Symmetry gives the entries that aren't listed, and all change sign in the inverted crystal.", "Each largest value is over all polarisations of the light and directions of the field. The field's sense, which isn't given, is the one that makes r positive, and its parts' signs follow that.", "A field E changes the refractive index n by −n³rE/2.", "The remaining notes are on the crystal's structure and ground state.", "The gap in r²SCAN is typically 20 to 30% too narrow, by our tests."], "structure": {"cell": {"a": 9.58, "b": 9.855, "c": 7.018}, "sites": [["Cs", "4a", 0.0035, 0.1723, 0], ["Ge", "4a", 0.2275, 0.3891, 0.4876], ["B", "4a", 0.0411, 0.718, 0.9531], ["B", "4a", 0.1517, 0.5644, 0.1919], ["B", "4a", 0.1733, 0.509, 0.8612], ["O", "4a", 0.0744, 0.6741, 0.1477], ["O", "4a", 0.0932, 0.6159, 0.8129], ["O", "4a", 0.1043, 0.8507, 0.9147], ["O", "4a", 0.1095, 0.2625, 0.4307], ["O", "4a", 0.1856, 0.5459, 0.3802], ["O", "4a", 0.1997, 0.4767, 0.0523], ["O", "4a", 0.2356, 0.4222, 0.7346]], "relaxed_in": "r²SCAN", "starting_structure": "a measured one from the Crystallography Open Database"}, "values": {"largest_r_pm_per_V": 1.6, "largest_n3r_pm_per_V": 6.68, "largest_n3r_over_the_permittivity_along_the_field_pm_per_V": 1.25, "of_the_largest_r": {"light_polarised": "along c", "field": "along c", "electrons_part_pm_per_V": 0.76, "ions_part_pm_per_V": 0.84, "clamped_permittivity_along_the_field": 5.33, "vibrations_that_give_most": [{"frequency_cm-1": 300, "part_pm_per_V": 0.31, "kinetic_energy": "47% on O and 43% on Ge"}, {"frequency_cm-1": 88, "part_pm_per_V": 0.31, "kinetic_energy": "59% on Cs, 20% on O and 15% on Ge"}]}, "r_pm_per_V": {"r33": -1.6, "r23": 1.27, "r51": 0.95, "r42": 0.9, "r13": 0.62}, "electrons_parts_pm_per_V": {"r33": -0.76, "r23": 0.52, "r51": 0.22, "r42": 0.5, "r13": 0.24}, "ions_parts_pm_per_V": {"r33": -0.84, "r23": 0.75, "r51": 0.72, "r42": 0.4, "r13": 0.38}, "refractive_indices_for_light_polarised": {"along a": 1.566, "along b": 1.582, "along c": 1.61}}, "ground_state": {"method": "r²SCAN", "program": "dft", "energy_above_hull_meV_per_atom": 0, "magnetic_order": "none"}, "notes_on_the_results": {"notes": ["The electrons' response keeps r²SCAN's own gap, which is about 5.5 eV on its k-mesh, though a mesh can miss the band edges. The cell is clamped, as above its acoustic resonances, so the part that a piezoelectric strain adds is left out.", "The product n³r is largest for about the same light and field as r.", "The ratio of n³r to the clamped permittivity along the field is largest for about the same light and field as r."]}, "run_times": {"this_property": ["r²SCAN DFPT Raman tensors and χ⁽²⁾ with their ground state (48 atoms, 12 k-points, further k-points of its own for the field's response): 5.2 min on 16 vCPUs (Intel Xeon).", "r²SCAN DFPT Γ-point phonons, permittivity and Born charges with their ground state (48 atoms, 16 k-points, further k-points of its own for the field's response): 3.9 min on 16 vCPUs (Intel Xeon).", "Together these used 2.4 vCPU-hours."]}}